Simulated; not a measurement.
{"formula": "Cu2ZnSnSeS3", "space_group": "P1", "property": "surface energy and band edges", "of": {"face": "(0 1 0)", "terminations": ["half a plane of Cu, with S at 0.66 Å, Cu at 1.29 Å and Se at 1.86 Å beneath it as cut", "half a plane of Cu, with S at 0.42 Å beneath it as cut"]}, "method": {"name": "r²SCAN on a slab", "program": "dft"}, "notes": ["The cut leaves half of one plane on each side, and a face that ends in a whole plane can have very different values.", "The cut breaks 7.4 Cu–S (2.29 to 2.30 Å), 3.0 Zn–S (2.35 Å) and 1.5 Cu–Se (2.44 Å) bonds per nm², for the two new faces together.", "The slab's two sides differ, so its energy and stress are their means, and any pair of numbers is in the order of the terminations.", "The slab is bare and stoichiometric. A learned potential (PET-OMat) chose its cut.", "The values leave out spin–orbit coupling.", "The remaining notes are on the crystal's structure and ground state.", "r²SCAN puts Cu's and Ag's filled d levels too high, so such a compound's gap is typically 0.6 to 1.1 eV too narrow, and can close."], "caution": "Some of these results are doubtful; see the notes after them.", "values": {"mean_surface_energy_J_per_m2": null, "ionisation_energy_eV": null, "electron_affinity_eV": null}, "structure": {"cell": {"a": 5.484, "b": 5.479, "c": 6.722, "alpha": 114.16, "beta": 114.22, "gamma": 89.84}, "sites": [["Cu", "1a", 0, 0, 0], ["Cu", "1a", 0.2061, 0.736, 0.4715], ["Zn", "1a", 0.4732, 0.5179, 0.9916], ["Sn", "1a", 0.7311, 0.2601, 0.4845], ["Se", "1a", 0.5979, 0.1151, 0.7468], ["S", "1a", 0.1143, 0.6496, 0.7428], ["S", "1a", 0.3364, 0.3847, 0.2277], ["S", "1a", 0.8604, 0.8702, 0.2272]], "relaxed_in": "r²SCAN", "starting_structure": "a calculated one from the Materials Project", "slab": {"atoms": 80, "thickness_A": 24.5, "surface_cell": {"a": 6.71, "b": 10.27, "gamma": 102.7}}}, "ground_state": {"method": "r²SCAN", "program": "dft", "energy_above_hull_meV_per_atom": 13, "magnetic_order": "none"}, "notes_on_the_results": {"notes": ["As cut, the slab seems to have an electric field inside, from a polar cut or from charge that passes between its sides, and it wasn't relaxed. Another termination of this face needn't have one. Such a field tilts a slab's levels, and makes its energy depend on its thickness. So its figures are unreliable, and none is given as a value."], "on_the_method": {"known_error": "None applies, since it gives no value."}}, "run_times": {"this_property": ["The learned potential PET-OMat, first guess at the structure, which DFT may not use (8 atoms): 6 s on 4 vCPUs (AMD EPYC).", "The learned potential PET-OMat, screening and relaxations of candidate slabs, 6 runs (at most 128 atoms): from 36 s (1 face) to 2.7 min (14 faces) on 16 vCPUs, summing to 7.8 min.", "r²SCAN single point, 40 runs: from 20 s (16 atoms, 105 k-points) to 12 min (80 atoms, 54 k-points, cell with vacuum) on 16 vCPUs (AMD EPYC), summing to 98 min.", "r²SCAN single point, 8 runs: from 34 s (8 atoms, 210 k-points) to 42 s (24 atoms, 9 k-points, cell with vacuum) on 4 vCPUs (AMD EPYC), summing to 5.1 min.", "r²SCAN relaxation in a fixed cell, 6 runs (cell with vacuum): from 55 s (24 atoms, 16 k-points, 5 steps) to 2.1 min (40 atoms, 36 k-points, 5 steps) on 16 vCPUs (AMD EPYC), summing to 8.3 min.", "HSE06 single point with band energies (8 atoms, 100 k-points, bands at 2 k-points): 38 s on 16 vCPUs (AMD EPYC).", "r²SCAN single point with band energies, 2 runs (8 atoms, bands at 1 k-point): 22 s (100 k-points) and 32 s (160 k-points) on 4 vCPUs (AMD EPYC).", "HSE06 single point, 2 runs (24 atoms, 9 k-points, cell with vacuum): 9.5 to 9.9 min each on 16 vCPUs (AMD EPYC).", "Together these used 36 vCPU-hours.", "These runs were for 11 cuts of its faces together."]}}